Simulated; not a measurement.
{"formula": "YBi15O24", "space_group": "Pm", "property": "surface energy and band edges", "of": {"face": "(0 0 1)", "terminations": ["half a plane of Bi, with O at 0.85 Å, 2 O at 1.31 Å and 2 O at 1.62 Å beneath it as cut", "half a plane of Bi, with O at 0.91 Å beneath it as cut"]}, "method": {"name": "r²SCAN on a slab", "program": "dft"}, "notes": ["The cut leaves half of one plane on each side, and a face that ends in a whole plane can have very different values.", "The cut breaks 9.9 Bi–O (2.56 to 2.65 Å) bonds per nm², besides 6.6 Bi–O (2.76 to 3.01 Å) contacts, for the two new faces together.", "The slab's two sides differ, so its energy and stress are their means, and any pair of numbers is in the order of the terminations.", "The slab is bare and stoichiometric. A learned potential (PET-OMat) chose its cut.", "The values leave out spin–orbit coupling.", "The remaining notes are on the crystal's structure and ground state.", "The gap in r²SCAN is typically 20 to 30% too narrow, by our tests.", "With spin–orbit coupling a gap in r²SCAN is usually too narrow, so it needn't be nearer the real one than the gap without."], "caution": "Some of these results are doubtful; see the notes after them.", "structure": {"cell": {"a": 7.856, "b": 7.679, "c": 11.31, "beta": 91.13}, "sites": [["Y", "1a", -0.0014, 0, -0.0043], ["Bi", "1a", 0.0303, 0, 0.5055], ["Bi", "1a", 0.5288, 0, 0.0175], ["Bi", "1a", 0.5477, 0, 0.5073], ["Bi", "1b", 0.0481, 0.5, 0.5064], ["Bi", "1b", 0.0587, 0.5, 0.0184], ["Bi", "1b", 0.5334, 0.5, 0.5184], ["Bi", "1b", 0.5373, 0.5, 0.0153], ["Bi", "2c", 0.2705, 0.2498, 0.26], ["Bi", "2c", 0.2916, 0.252, 0.7618], ["Bi", "2c", 0.7745, 0.2451, 0.2566], ["Bi", "2c", 0.7902, 0.2476, 0.7599], ["O", "1a", 0.7703, 0, 0.0922], ["O", "1a", 0.7851, 0, 0.3375], ["O", "1a", 0.7918, 0, 0.588], ["O", "1a", 0.7922, 0, 0.8369], ["O", "1b", 0.2723, 0.5, 0.1852], ["O", "1b", 0.2927, 0.5, 0.4349], ["O", "1b", 0.2898, 0.5, 0.6863], ["O", "1b", 0.2943, 0.5, 0.9343], ["O", "2c", 0, 0.2768, 0.8866], ["O", "2c", 0.0953, 0.2031, 0.6308], ["O", "2c", 0.1033, 0.2015, 0.117], ["O", "2c", 0.4882, 0.2039, 0.1438], ["O", "2c", 0.4937, 0.1999, 0.6388], ["O", "2c", 0.602, 0.2973, 0.3948], ["O", "2c", 0.5997, 0.2996, 0.8903], ["O", "2c", 0.9969, 0.3002, 0.3742]], "relaxed_in": "r²SCAN", "starting_structure": "a calculated one from the Materials Project", "slab": {"atoms": 80, "thickness_A": 22.6, "surface_cell": {"a": 7.68, "b": 7.86, "gamma": 90.0}}}, "values": {"mean_surface_energy_J_per_m2": null, "ionisation_energy_eV": null, "electron_affinity_eV": null}, "ground_state": {"method": "r²SCAN", "program": "dft", "energy_above_hull_meV_per_atom": 34, "magnetic_order": "none"}, "notes_on_the_results": {"notes": ["As cut, the slab has an electric field inside, from a polar cut or from charge that passes between its sides, and it wasn't relaxed. Another termination of this face needn't have one. Such a field tilts a slab's levels, and makes its energy depend on its thickness. So its figures are unreliable, and none is given as a value.", "The remaining notes are on the crystal's structure and ground state.", "The ground state's band edges weren't searched for again with spin–orbit coupling, so its gap with that may be too wide."], "on_the_method": {"known_error": "None applies, since it gives no value."}}, "run_times": {"this_property": ["The learned potential PET-OMat, first guess at the structure, which DFT may not use (40 atoms): 12 s on 4 vCPUs (AMD EPYC).", "The learned potential PET-OMat, screening and relaxations of candidate slabs, 5 runs (at most 128 atoms): from 3.6 min (1 face) to 23 min (14 faces) on 16 vCPUs (AMD EPYC), summing to 42 min.", "r²SCAN single point, 7 runs: from 47 s (80 atoms, 2 k-points, cell with vacuum) to 8.9 min (120 atoms, 6 k-points, cell with vacuum) on 4 vCPUs, summing to 27 min.", "r²SCAN single point, 4 runs: from 9 s (200 atoms, 6 k-points, cell with vacuum) to 29 s (200 atoms, 20 k-points, cell with vacuum) on one H100 GPU, summing to 65 s.", "r²SCAN single point, 10 runs: from 55 s (120 atoms, 2 k-points, cell with vacuum) to 13 min (120 atoms, 28 k-points, cell with vacuum) on 16 vCPUs, summing to 39 min.", "r²SCAN single point, 4 runs: from 42 s (40 atoms, 28 k-points) to 4.2 min (120 atoms, 4 k-points, cell with vacuum) on 4 vCPUs, summing to 8.2 min.", "r²SCAN relaxation in a fixed cell, 3 runs (cell with vacuum): from 1.7 min (80 atoms, 6 k-points, 12 steps) to 23 min (200 atoms, 4 k-points, 26 steps) on 16 vCPUs (AMD EPYC), summing to 28 min.", "r²SCAN single point with band energies (120 atoms, 6 k-points, bands at 17 k-points, cell with vacuum): 2.5 min on 16 vCPUs (AMD EPYC).", "r²SCAN single point with band energies, 2 runs (40 atoms, bands at 1 k-point): 23 s (12 k-points) and 77 s (18 k-points) on 4 vCPUs (Intel Xeon).", "r²SCAN single point with band energies (200 atoms, 4 k-points, bands at 14 k-points, cell with vacuum): 17 s on one H100 GPU.", "HSE06 single point with band energies (40 atoms, 18 k-points, bands at 1 k-point): 55 s on 32 vCPUs (Intel Xeon).", "HSE06 single point, 2 runs (2 k-points, cell with vacuum): 1.7 min (80 atoms) and 6.8 min (120 atoms) on 16 vCPUs.", "r²SCAN relaxation in a fixed cell (120 atoms, 4 k-points, cell with vacuum, 16 steps): 4.0 min on 16 vCPUs (AMD EPYC).", "Together these used 36 vCPU-hours and 82 s of an H100.", "These runs were for 7 cuts of its faces together."]}}